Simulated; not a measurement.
{"formula": "Li2Tl2NpSe4", "space_group": "C2/m", "property": "band gap", "method": {"name": "HSE06, without phonons or spin–orbit coupling", "program": "dft", "known_error": "We have no test on such magnets, and in our tests on four magnetic dioxides of actinides HSE06 missed the measured gap by 0.3 eV on average."}, "notes": ["Whether the gap is direct is judged in the zone of the magnetic cell, which is twice as large as the crystal's primitive cell and folds its bands.", "Spin–orbit coupling, which is left out, may narrow this gap.", "In our tests on 202 insulators with thallium, it took 0.15 eV off the gap in the median, and up to 1.0.", "HSE06 with spin–orbit coupling isn't set up here for magnets.", "The remaining notes are on the crystal's structure and ground state.", "A partly filled 5f shell has several states in r²SCAN, and a calculation can end in one that is up to 0.1 eV per atom above the lowest, with another gap and another ranking of the magnetic orders.", "The ground state's moments on neptunium are the spins alone, without the orbital moments that spin–orbit coupling brings. The real moments on neptunium, and their order, may be quite different, or they may vanish.", "r²SCAN puts the filled 5f levels of neptunium too high and the empty ones too low, so the real gap may be much wider than r²SCAN's.", "r²SCAN+rVV10 can choose the wrong magnetic order, or give one to a crystal that really has none."], "structure": {"cell": {"a": 15.271, "b": 4.216, "c": 7.638, "beta": 110.96}, "sites": [["Li", "4i", 0.3165, 0, 0.0108], ["Tl", "4i", 0.139, 0, 0.5603], ["Np", "2a", 0, 0, 0], ["Se", "4i", 0.1978, 0, 0.181], ["Se", "4i", 0.4843, 0, 0.2369]], "relaxed_in": "r²SCAN+rVV10", "starting_structure": "a calculated one from the Alexandria database"}, "values": {"band_gap_eV": 1.58, "gap_type": "indirect", "least_direct_gap_eV": 2.14, "band_gap_with_spin_orbit_eV": null}, "ground_state": {"method": "r²SCAN+rVV10", "program": "dft", "energy_above_hull_meV_per_atom": 20, "band_gap_eV": 1.02, "band_gap_with_spin_orbit_eV": 0.83, "magnetic_order": "antiferromagnetic"}, "notes_on_the_results": {"notes": ["The remaining notes are on the crystal's structure and ground state.", "A run with spin–orbit coupling can settle in several states, so it was started both afresh and from the saved density of a run without the coupling. The start from the density gives the values with the coupling, since it ended 133 meV per Np atom below the fresh start, which had a gap of 0.51 eV. These starts can't rule out a still lower state. Each run that read the density was on the DFT code, and its time includes a repeat of the run that saved it."]}, "run_times": {"this_property": ["HSE06 single point with band energies, with its SCF unconverged (18 atoms, 25 k-points, bands at 7 k-points, spin-polarised): 2.2 min on 16 vCPUs (AMD EPYC).", "HSE06 single point with band energies (18 atoms, 25 k-points, bands at 7 k-points, spin-polarised): 23 min on 16 vCPUs (Intel Xeon).", "HSE06 single point with band energies (18 atoms, 25 k-points, bands at 7 k-points, spin-polarised): 16 min on 32 vCPUs (Intel Xeon).", "PBEsol+U single point, 2 runs (18 atoms, 12 k-points, spin-polarised): 52 to 69 s each on 4 vCPUs (Intel Xeon).", "PBEsol+U search for the lowest filling of the orbitals (18 atoms, 12 k-points, spin-polarised, light settings): 8.9 min on 4 vCPUs (Intel Xeon).", "Together these used 16 vCPU-hours."]}}